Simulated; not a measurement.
{"formula": "Cs2DyLuS4", "space_group": "P-3m1", "property": "Bader charges", "method": {"name": "r²SCAN+rVV10, with Bader's analysis of the density", "program": "our DFT code", "known_error": "In our tests on ten compounds of lanthanides with 4f in the core, our DFT code's charge on the lanthanide was 0.03 to 0.08 e higher than VASP's, and no other element's differed by more."}, "notes": ["A Bader charge is not an oxidation state: in a salt it's usually smaller, and in an alloy it also counts how the atoms share the space.", "Our own script averages the atoms' charges, and gives any maximum of the density on a bond between two like atoms of a non-metal or metalloid to those atoms.", "The remaining notes are on the crystal's structure and ground state.", "Dy is calculated as trivalent, with its 4f electrons held in the core, so their moment and levels are left out. Its PAW file is pslibrary's, regenerated with an added f projector that was set by agreement with VASP.", "The gap in r²SCAN+rVV10 is usually too narrow, but the 4f levels that are left out, above all Pr's and Tb's, can really lie inside a wide gap, and make the real one narrower still."], "structure": {"cell": {"a": 4.011, "c": 15.99}, "sites": [["Cs", "2d", "1/3", "2/3", 0.2517], ["Dy", "1a", 0, 0, 0], ["Lu", "1b", 0, 0, 0.5], ["S", "2d", "1/3", "2/3", 0.5891], ["S", "2d", "1/3", "2/3", 0.9072]], "relaxed_in": "r²SCAN+rVV10", "starting_structure": "a calculated one from the Open Quantum Materials Database"}, "values": {"mean_charges_e": {"Cs": 0.78, "Dy": 1.96, "Lu": 2.01, "S": -1.38}, "mean_basin_volumes_Å3": {"Cs": 34.2, "Dy": 15.7, "Lu": 14.2, "S": 31.1}}, "ground_state": {"method": "r²SCAN+rVV10", "program": "our DFT code", "energy_above_hull_meV_per_atom": 2, "magnetic_order_without_4f_moments": "none"}, "run_times": {"this_property": ["Our DFT code, r²SCAN+rVV10 single point with Bader charges (8 atoms, 225 k-points): 27 s on 4 vCPUs (Intel Xeon)."]}}